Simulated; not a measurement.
{"formula": "MoCrFe4", "space_group": "F-43m", "property": "plasma frequency and Fermi velocity", "method": {"name": "r²SCAN", "program": "The DFT code and BoltzTraP2 26.3.1", "known_error": "In our tests on 28 metals, its plasma frequencies missed the measured ones by 13% in the median and were mostly too high, most of all in the magnets Fe and FeSn, at 1.7 and 2.6 times the measured."}, "notes": ["BoltzTraP2 interpolated the bands from 104 irreducible k-points. The sums over the Fermi surface are at 300 K, without spin–orbit coupling. The plasma frequency is Drude's, unscreened. All electrons are taken to have one mean free path λ, which isn't calculated. Correlations that make electrons heavier are left out.", "These are the figures of the magnetic order that is given, and can change much with that order.", "The remaining notes are on the crystal's structure and ground state.", "r²SCAN puts the magnetic metals Cr, Fe and Co too low in energy beside many of their compounds, so one that has been made can seem unstable, most of all where that element is among its competing phases.", "r²SCAN can give a metal moments that are too large, or that the real one lacks, and can choose the wrong order."], "values": {"plasma_frequency_eV": 3.17, "rms_fermi_velocity_1e5_m_per_s": 2.93, "resistivity_times_mean_free_path_1e-16_ohm_m2": 15.6, "spin_polarisation_of_current_percent": 23}, "structure": {"cell": {"a": 6.748}, "sites": [["Mo", "4a", 0, 0, 0], ["Cr", "4c", 0.25, 0.25, 0.25], ["Fe", "16e", 0.6245, 0.6245, 0.6245]], "relaxed_in": "r²SCAN", "starting_structure": "a calculated one from the Alexandria database"}, "ground_state": {"method": "r²SCAN", "program": "dft", "energy_above_hull_meV_per_atom": 203, "magnetic_order": "ferrimagnetic"}, "notes_on_the_results": {"notes": ["The mean plasma frequency is 2.49 eV for the majority spin and 1.97 eV for the minority spin, which add in squares. In these sums the two spins have 0.28 and 0.29 states per eV and atom, with root-mean-square velocities of 3.27 and 2.55 × 10⁵ m/s. With one relaxation time, the current's spin polarisation is 23%, in favour of the majority spin."]}, "run_times": {"this_property": ["r²SCAN single point with band energies, 2 runs (6 atoms, 11×11×11 k-mesh, spin-polarised): 32 s (bands at 104 k-points) and 43 s (bands at 45 k-points) on 4 vCPUs (Intel Xeon).", "r²SCAN single point with band energies (6 atoms, 11×11×11 k-mesh, bands at 320 k-points, spin-polarised): 26 s on 16 vCPUs (Intel Xeon).", "BoltzTraP2, band interpolation and Boltzmann transport, 2 runs (6 atoms, 10 bands): 6 s (45 irreducible k-points) and 6 s (104 irreducible k-points) on 4 vCPUs (Intel Xeon).", "Together these used 13 vCPU-minutes."]}}